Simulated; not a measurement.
{"formula": "MgTi4", "space_group": "Immm", "property": "plasma frequency and Fermi velocity", "method": {"name": "r²SCAN", "program": "The DFT code and BoltzTraP2 26.3.1", "known_error": "In our tests on 28 metals, its plasma frequencies missed the measured ones by 13% in the median and were mostly too high, most of all in the magnets Fe and FeSn, at 1.7 and 2.6 times the measured."}, "notes": ["BoltzTraP2 interpolated the bands from 911 irreducible k-points. The sums over the Fermi surface are at 300 K, without spin–orbit coupling, averaged over magnetic domains. The plasma frequency is Drude's, unscreened. All electrons are taken to have one mean free path λ, which isn't calculated. Correlations that make electrons heavier are left out.", "These are the figures of the magnetic order that is given, and can change much with that order.", "The remaining notes are on the crystal's structure and ground state.", "r²SCAN can give a metal moments that are too large, or that the real one lacks, and can choose the wrong order."], "values": {"plasma_frequency_eV": 1.95, "rms_fermi_velocity_1e5_m_per_s": 1.89, "resistivity_times_mean_free_path_1e-16_ohm_m2": 25.8, "lowest_plasma_frequency_eV": 1.17, "highest_plasma_frequency_eV": 2.5, "resistivity_times_mean_free_path_along_best_axis_1e-16_ohm_m2": 16.4, "resistivity_times_mean_free_path_along_worst_axis_1e-16_ohm_m2": 60.7}, "structure": {"cell": {"a": 2.966, "b": 4.196, "c": 14.813}, "sites": [["Mg", "2a", 0, 0, 0], ["Ti", "4i", 0, 0, 0.2039], ["Ti", "4i", 0, 0, 0.3911]], "relaxed_in": "r²SCAN", "starting_structure": "a calculated one from the Alexandria database"}, "ground_state": {"method": "r²SCAN", "program": "dft", "energy_above_hull_meV_per_atom": 95, "magnetic_order": "antiferromagnetic"}, "notes_on_the_results": {"notes": ["The plasma frequency is 2.50 eV along a, 1.93 along b and 1.17 along c, with a root mean square of 1.95. On their own k-mesh, these sums have 0.75 states per eV and atom at the Fermi level.", "The resistivity times λ is 16.4 × 10⁻¹⁶ Ω m² along a, 25.7 along b and 60.7 along c, with a harmonic mean of 25.8."]}, "run_times": {"this_property": ["r²SCAN single point with band energies, 6 runs (10 atoms, 480 k-points, spin-polarised): from 36 s (bands at 138 k-points) to 69 s (bands at 456 k-points) on 16 vCPUs (Intel Xeon), summing to 5.2 min.", "BoltzTraP2, band interpolation and Boltzmann transport, 3 runs (10 atoms, 16 bands): from 4 s (138 irreducible k-points) to 7 s (911 irreducible k-points) on 4 vCPUs (AMD EPYC), summing to 15 s.", "Together these used 84 vCPU-minutes."]}}